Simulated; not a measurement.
{"step": "MoH2Cp2* + H* → MoH2(Cp)* + CpH*", "abbreviations": {"CpH": "cyclopentadiene, C5H6", "Cp": "cyclopentadienyl, C5H5"}, "face": "Mo(321)", "about": "Part of a network of reactions for the thermal atomic layer deposition of Mo on itself. The slab was cut from the crystal at rev-vdW-DF2's lattice (a = 3.149 Å), and is 8.2 Å thick, with its lowest 45% of atoms held. It has narrow (110) terraces, between close-packed steps. In rev-vdW-DF2's tests of this slab with Cl, CO and an adatom, a finer k-mesh than the energies' moved an energy of adsorption by up to 0.02 eV (0.9%), a wider cell (where the site was the same) by 0.010 eV (0.5%), and more held layers by 0.007 eV (0.4%), where the percentages are of those energies' mean size.", "method": "Plane-wave PAW DFT in our DFT code. rev-vdW-DF2 made the structures and vibrations, from starts that learned potentials proposed, and r²SCAN+rVV10, optB88-vdW and RPBE are single points on those structures. optB88-vdW is close kin to rev-vdW-DF2, so their agreement shows little, and RPBE has no dispersion, so it binds large fragments too weakly. A star marks what is adsorbed. Each fragment is alone in its cell on a clean face, where a film that grows is crowded and rough. Energies are electronic, with no zero-point energy unless they say so. The slab is Mo99, with its lowest 45 atoms held, in a cell of 1.67 nm² by 25 Å, with a dipole correction. Its k-mesh is 2×2 shifted for structures and 2×2 shifted for energies, which are extrapolated from a Gaussian smearing of 0.2 eV. Each energy had a search for lower electronic states. rev-vdW-DF2's also tested for a magnet, and the other methods have spin only where it found one. Wavenumbers are with the slab held still, so by the reduced mass the stretch of a bond to one of its atoms is too low, by up to about half where that atom is much the lighter. Reactants and products are each at their lowest found, and apart, from runs that aren't among those timed here. For a metal complex that any cycle doses, a whole silane, H2, O2, O3 and N2O, that is only among the forms in which it lands from the gas. Atoms count as bonded within 1.22 times the sum of their covalent radii plus 0.1 Å, and hollows of different stacking aren't told apart.", "search": "The learned potential PET-MAD began 64 scans, and refined the lowest. Another learned potential climbed from 32 copies of the lowest tops. DFT tried 2 of the lowest paths, and a lower one may exist. Moves between sites and conformers are taken to be faster than the step. One calculator jumped between all these structures, which is the likely cause of any warning on its trajectory's energy.", "known_errors": ["Against 15 barriers of small molecules on Ru, Rh, Ir and NiAl, derived from measurements (three are those of functionals that match molecular beams, one of them RPBE), the mean absolute error was 0.41 eV (46% of the mean size) in rev-vdW-DF2, 0.50 (55%) in r²SCAN+rVV10, 0.35 (39%) in optB88-vdW and 0.16 (18%) in RPBE. On average rev-vdW-DF2 put the 7 from the gas 0.56 eV (77%) too low, the 5 splittings on the surface 0.29 eV (31%) too low and the 3 recombinations 0.28 eV (22%) too high. In rev-vdW-DF2, 29 differences between them of over 0.2 eV (0.87 on average) were 58% off, and 86% had the right sign. So rev-vdW-DF2 missed our pass mark (0.2 eV and 25%, with differences under 50% off and 85% right in sign). RPBE met it. Trends between faces are barely tested. No measured case had a halogen, a precursor or a large ligand, or was on Mo or a silicide.", "In all 26 whole reactions that were checked against tabulated enthalpies (of metal halides, carbonyls and RuO₄), all four methods put the way from the gaseous precursor to the film too far uphill, by a mean 1.6 to 1.9 eV a molecule (47% to 57% of the mean size). Their spread doesn't show this error, and how it's shared among the steps is unknown.", "A random 162 steps were searched again on PET-MAD alone, about three times as hard and from another seed. In rev-vdW-DF2 its top was over 0.1 eV lower (about 14% of a typical barrier) in 24, and that much higher in 11. Only 10 of the lower ones were converged saddles that lead to the products, and those were at most 0.5 eV lower.", "As a test of the program alone, VASP made r²SCAN+rVV10 single points on the same structures for 1099 steps of smaller fragments without spin. Its barriers differed from our DFT code's by a mean 0.004 eV (0.6% of their mean size), and by at most 0.03."], "outcome": "On the lowest proposed path DFT couldn't converge this step's saddle, so the barrier is only an estimate, which may be too high or too low. The top is no stationary point: DFT relaxed it with its reacting coordinates held where PET-MAD's path was highest, and with springs on any other bond within the adsorbate that was about to part. ", "reaction_energy_eV": {"rev-vdW-DF2": -0.63, "r²SCAN+rVV10": -0.68, "optB88-vdW": -0.46, "RPBE": -0.39, "range": "0.29 eV, 54% of their mean size (0.22 eV without RPBE)", "signs": "agree"}, "in_rev-vdW-DF2": {"apart": {"MoH2Cp2*": "Mo to 6 Mo; C to 1 Mo (×3); C to 3 Mo (×2); C to 2 Mo; H to 1 Mo (×2)", "H*": "H to 2 Mo", "MoH2(Cp)*": "Mo to 6 Mo; C to 1 Mo (×2); C to 3 Mo (×2); H to 1 Mo (×3); H to 2 Mo", "CpH*": "C to 1 Mo; C to 2 Mo (×3)"}, "at_the_top": {"bonds_to_the_slab_Å": {"Mo1–Mo(s)": [2.58, 3.0, 3.05, 3.17, 3.38], "C2–Mo(s)": [2.26, 2.46, 2.48], "H3–Mo(s)": [1.99], "C4–Mo(s)": [2.41], "C8–Mo(s)": [2.28], "C10–Mo(s)": [2.3, 2.39, 2.45], "H11–Mo(s)": [2.02], "C20–Mo(s)": [2.67], "H21–Mo(s)": [2.05], "H22–Mo(s)": [1.87], "H23–Mo(s)": [1.85, 1.87, 1.89], "H24–Mo(s)": [1.9, 2.0, 2.09]}, "own_bonds_Å": {"C2–H3": 1.16, "C2–C4": 1.47, "C4–C6": 1.41, "C6–C8": 1.44, "C2–C10": 1.54, "C8–C10": 1.5, "C10–H11": 1.16, "Mo1–C12": 2.35, "Mo1–C14": 2.33, "C12–C14": 1.42, "Mo1–C16": 2.3, "C14–C16": 1.43, "Mo1–C18": 2.3, "C16–C18": 1.43, "Mo1–C20": 2.33, "C12–C20": 1.44, "C18–C20": 1.44, "Mo1–H22": 1.9, "Mo1–H23": 1.83}, "bader_charge_e": -2.21, "bader_charges_e": {"Mo1": 0.84, "C2": -0.39, "C4": -0.17, "C6": -0.08, "C8": -0.22, "C10": -0.4, "C12": -0.15, "C14": -0.12, "C16": -0.12, "C18": -0.12, "C20": -0.22}, "work_function_eV": {"clean": 4.46, "with_it": 3.78}, "d_band_centre_of_the_bonded_atoms_when_clean_eV": -0.19, "largest_move_of_a_slab_atom_Å": 0.26, "wavenumbers_cm-1": "84i 49 60 85 101 124 130 162 218 246 275 279 314 327 334 417 511 536 559 563 616 649 665 749 760 769 774 787 799 820 825 839 857 872 880 884 933 957 1002 1006 1012 1015 1042 1059 1067 1068 1070 1138 1179 1203 1204 1216 1282 1303 1317 1324 1351 1367 1378 1388 1396 1495 2256 2332 2607 2999 3048 3104 3121 3129 3134 3145", "structure_Å": "Mo1 0.00 0.00 1.27; C2 -4.26 -1.27 0.76; H3 -5.38 -1.48 1.00; C4 -3.71 -0.24 1.66; H5 -4.34 0.54 2.09; C6 -2.65 -0.81 2.40; H7 -2.27 -0.36 3.32; C8 -2.36 -2.15 1.97; H9 -1.94 -2.87 2.68; C10 -3.43 -2.54 1.01; H11 -4.15 -3.34 1.45; C12 1.44 -0.98 2.85; H13 1.77 -2.02 2.90; C14 0.33 -0.41 3.54; H15 -0.38 -0.97 4.14; C16 0.33 1.00 3.32; H17 -0.40 1.71 3.71; C18 1.44 1.32 2.48; H19 1.75 2.31 2.17; C20 2.14 0.10 2.19; H21 3.24 0.12 1.98; H22 -1.12 1.52 1.14; H23 -0.41 0.36 -0.48; H24 0.45 -3.44 0.88; Mo(s) -1.29 -0.98 -1.45; Mo(s) 1.16 0.47 -1.51; Mo(s) -1.00 2.10 -0.63; Mo(s) -1.23 -2.95 0.16; Mo(s) 1.31 -1.84 0.04; Mo(s) -3.69 -2.28 -1.41; Mo(s) -5.82 -0.66 -0.76; Mo(s) -3.34 0.62 -0.56; Mo(s) -3.55 -4.61 -0.01; Mo(s) 3.63 -0.37 0.02; Mo(s) 0.85 -4.74 -0.71"}}, "notes": ["Whatever has over nine atoms other than H is in a wider cell than the rest. Each energy is taken against its own cell's clean slab."], "notes_on_the_results": {"doubts": ["MoH2Cp2* has a ring that lies on the slab, and holds its Mo by only one carbon, so it's well on the way to splitting."]}, "run_times": ["a search for a fragment's poses with the learned potential PET-MAD (122 atoms): 1,407 s on 16 vCPUs (AMD EPYC).", "a search for a step's saddles with the learned potential PET-MAD (123 atoms): 4,810 s on 16 vCPUs (Intel Xeon).", "rev-vdW-DF2 search for a saddle and its ends in our DFT code, with the learned potential PET-MAD choosing the steps (123 atoms): 22,756 s on 16 vCPUs (Intel Xeon).", "rev-vdW-DF2 relaxation of a slab in our DFT code (99 atoms): 82 s on 16 vCPUs (AMD EPYC).", "rev-vdW-DF2 single point on a slab in our DFT code, with a search for lower electronic states, 3 runs (99 to 123 atoms): 57 to 800 s each on 16 vCPUs (AMD EPYC).", "r²SCAN+rVV10 single point on a slab in our DFT code, with a search for lower electronic states, 2 runs (99 to 123 atoms): 197 to 284 s each on 16 vCPUs (AMD EPYC).", "optB88-vdW single point on a slab in our DFT code, with a search for lower electronic states, 2 runs (99 to 123 atoms): 90 to 231 s each on 16 vCPUs (AMD EPYC, Intel Xeon).", "RPBE single point on a slab in our DFT code, with a search for lower electronic states, 2 runs (99 to 123 atoms): 51 to 67 s each on 16 vCPUs (AMD EPYC, Intel Xeon).", "searches for saddles and their ends with a learned potential, and not DFT (123 atoms): 34 s on one shared H100.", "rev-vdW-DF2 force constants of an adsorbate by finite differences in our DFT code, 4 runs (123 atoms): 1,386 to 4,287 s each on 16 vCPUs (AMD EPYC, Intel Xeon)."]}